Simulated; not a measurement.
{"formula": "SrGa4S7", "space_group": "Pmn2_1", "property": "band gap", "method": {"name": "HSE06, without phonons or spin–orbit coupling, but for the values that name the coupling", "program": "dft", "known_error": "In our tests on 150 semiconductors to which it gave 1 to 4 eV, HSE06 missed the measured gap by 0.3 eV on average, and was up to about 1 eV too narrow in ionic ones."}, "notes": ["HSE06's band edges were sought on its k-mesh, at points where the ground state's bands lie at or near their edges, and where its own levels pointed to a narrower gap. So a place that symmetry doesn't fix is usually taken from those bands, and is only rough.", "Coordinates of k are in the reciprocal axes of the conventional cell."], "values": {"band_gap_eV": 3.77, "gap_type": "indirect, but nearly direct", "valence_top_at": "near k = (0.33, 0, 0)", "conduction_bottom_at": "Γ", "least_direct_gap_eV": 3.78, "least_direct_gap_at": "Γ", "band_gap_with_spin_orbit_eV": 3.76}, "structure": {"cell": {"a": 14.914, "b": 6.259, "c": 5.973}, "sites": [["Sr", "2a", 0, 0.1143, 0], ["Ga", "4b", 0.1202, 0.6623, 0.3184], ["Ga", "4b", 0.2485, 0.179, 0.3318], ["S", "2a", 0, 0.8493, 0.4411], ["S", "4b", 0.1141, 0.3153, 0.4182], ["S", "4b", 0.1168, 0.7036, 0.9401], ["S", "4b", 0.2484, 0.1774, 0.941]], "relaxed_in": "r²SCAN", "starting_structure": "a calculated one from the Alexandria database"}, "ground_state": {"method": "r²SCAN", "program": "dft", "energy_above_hull_meV_per_atom": 37, "band_gap_eV": 3.15, "magnetic_order": "none"}, "notes_on_the_results": {"notes": ["At their nearest, the two edges' k-points lie 0.14 Å⁻¹ apart.", "The gap with spin–orbit coupling is HSE06's, less the 0.01 eV that the coupling takes from the gap in r²SCAN on this structure."]}, "run_times": {"this_property": ["HSE06 single point with band energies (24 atoms, 12 k-points, bands at 8 k-points): 46 s on 16 vCPUs (AMD EPYC).", "r²SCAN+SOC single point with band energies (24 atoms, 18 k-points, with a search for the band edges over many further k-points): 2.6 min on 16 vCPUs (AMD EPYC).", "Together these used 54 vCPU-minutes.", "Of these, the runs added for a study of the band edges with spin–orbit coupling (methods run: r²SCAN+SOC) used 42 vCPU-minutes.", "A calculation may also rest on runs that weren't added for it."]}}